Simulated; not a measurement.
{"subject": "Diffusion of B as an interstitial, or on a site beside an interstitial Si atom, at charge +1, along the Σ7 (321)[-111] symmetric tilt boundary of Si (diamond)", "series": ["Interstitials diffusing along the Σ7 (321)[-111] symmetric tilt boundary of Si (diamond), in which the moving element or its charge changes", "Diffusion of B as an interstitial, or on a site beside an interstitial Si atom, at charge +1, along grain boundaries of Si (diamond), in which the boundary changes"], "method": "Plane-wave PAW r²SCAN, at a cutoff of 300 eV, with no spin–orbit coupling, zero-point energy, tunnelling or entropy. The periodic cell has 252 sites and one defect, 12.2 Å from its images. Its size is fixed, as are the atoms at its second boundary, 15.3 Å away. The perfect crystal's cell has 216 sites, and meshes that are about as dense. A learned potential proposed the defect's forms and the hops between them, some of several atoms at once, within about 4.5 Å of the boundary. An optimiser of ours then relaxed on r²SCAN's forces the forms that might be lowest, and the forms and saddles of the lowest routes, aiming at 0.03 eV/Å, on 3 k-points and with a Gaussian smearing of 0.01 eV. Those runs had no spin. Hops in which atoms pass from site to site in a ring round the cell were left out. Each relaxed hop was traced from end to end, in steps that move no atom by more than about 0.7 Å, so a short one may have no points but its ends and its top. No frequencies were calculated. Each energy is a single point on 3 k-points, with a search for lower electronic states, extrapolated from a smearing of 0.01 eV. In the hybrids that search is the program's lighter one. The other methods are such single points on r²SCAN's deciding structures, on 3 k-points, scaled to their own volume of Si: HSE06 (300 eV, lengths × 0.999), DD-PBE0 (300 eV, lengths × 1.0024) and PBEsol (300 eV, lengths × 0.9978). Lengths, charges and moments are r²SCAN's. DD-PBE0 is a dielectric-dependent hybrid, whose share of exact exchange, 0.085, is one over r²SCAN's electronic permittivity of the host. The cell's charge is fixed, on a uniform background, with no correction for its images. Levels are means over the k-points, counted from the perfect crystal's valence edge. One with little share near the defect is the host's. The cell's charge bends the bands, and so shifts them by tenths of an eV or more. A route is a chain of hops that carries B on without end, at least partly along the named direction, and its migration barrier is its highest point over that defect's lowest form. A guest and its vacancy or extra atom travel together, within about half the cell's width, so routes on which they part are left out. Each migration barrier counts from the lowest state in its own cell, so where the boundary binds the mover it can have a higher one than the crystal and still carry more.", "known_errors": "In random cases with a gap, a second search, twice as hard and on another potential, changed the easiest direction's value by 0.14 eV on average (10% of the mean value), and by over 0.1 eV in 2 of 12, and the other direction's by 0.05 eV on average (3% of the mean value), and by over 0.1 eV in 1 of 10. In tests, mostly of metals' grain boundaries, a new search in a cell of about twice the area changed the easiest direction's value by 0.15 eV on average (8% of the mean value), and by over 0.1 eV in 7 of 12, and the other direction's by 0.13 eV on average (6% of the mean value), and by over 0.1 eV in 3 of 11. One ordered boundary or interface at 0 K isn't a real one, which is more disordered and has many routes.", "lab_check": "Too few measurements could be compared to pass or fail our migration barriers in semiconductors. The mean error of r²SCAN was 1.39 eV for 5 activation energies of guests in polycrystalline Si, two of them of one guest (51% of their size, with 4 of ours too low). A dopant's measured one includes the cost of forming the defect that carries it, which a migration barrier doesn't. Counted instead from the dopant on its site, as we did only afterwards, As's two values are 30 and 33% too low.", "clean_boundary": {"method": "r²SCAN", "crystal": "diamond", "sigma": 7, "disorientation_deg": 38.21, "energy_J_m2": 0.729, "excess_volume_A": 0.06, "work_of_separation_J_m2": 2.62, "roomiest_hole_radius_A": 2.76, "roomiest_hole_radius_in_the_bulk_A": 2.36, "repeat_in_coincidence_cells": 1, "found_by": "A search of 673 trials on interatomic potentials, ranked by the learned PET-MAD, varied the grains' slide, the boundary's number of atoms and its repeat, at the crystal's composition. r²SCAN relaxed the lowest candidates, and this is the lowest of those that ended soundly, or the simplest that ties with it."}, "gap_of_the_perfect_crystal_eV": {"r²SCAN": 0.77, "HSE06": 1.13, "DD-PBE0": 0.99, "PBEsol": 0.47}, "doubts": ["Some of these results are doubtful; see the notes after them."], "in_the_perfect_crystal": [{"defect": "B as an interstitial, or on a site beside an interstitial Si atom", "searched": {"PET-MAD": {"starts": 104, "forms": 11, "paths": 162}, "r²SCAN": {"forms": 10, "paths": 4, "further_tops_looked_at": 15}}, "forms": [{"form": "A", "B": {"neighbours_A": {"Si": [2.02, 2.1, 2.25, 2.25, 2.25]}, "next_atom_beyond_those_A": 3.75, "Voronoi_volume_A3": 14.6, "from_the_nearest_Si_site_A": 0.05, "Bader_charge_e": -1.56}, "Si_atom_farthest_off_a_site": {"neighbours_A": {"B": [2.02]}, "next_atom_beyond_those_A": 2.51, "Voronoi_volume_A3": 14.7, "from_the_nearest_Si_site_A": 1.97}, "B_to_that_A": 2.02, "host_atoms_well_off_their_sites": 1, "levels": {"r²SCAN": {"highest_filled": {"eV": -0.17, "share_near_the_defect": 0.03}, "lowest_empty": {"eV": 0.86, "share_near_the_defect": 0.22}}, "HSE06": {"highest_filled": {"eV": -0.17, "share_near_the_defect": 0.04}, "lowest_empty": {"eV": 1.21, "share_near_the_defect": 0.22}}}, "over_the_lowest_form_eV": {"r²SCAN": 0.0}}, {"form": "B", "B": {"neighbours_A": {"Si": [1.86, 1.86]}, "next_atom_beyond_those_A": 3.12, "Voronoi_volume_A3": 21.3, "from_the_nearest_Si_site_A": 1.17, "Bader_charge_e": -1.3}, "levels": {"r²SCAN": {"highest_filled": {"eV": -0.17, "share_near_the_defect": 0.03}, "lowest_empty": {"eV": 0.77, "share_near_the_defect": 0.38}}}, "over_the_lowest_form_eV": {"r²SCAN": 0.65}}], "main_hops": [{"hop": 1, "between_forms": ["one that isn't listed", "A"], "atoms_that_move_A": [["Si", 1.64], ["B", 1.04]], "B_at_the_top": {"neighbours_A": {"Si": [1.9, 1.95, 2.08]}, "next_atom_beyond_those_A": 3.05, "Voronoi_volume_A3": 18.2, "Bader_charge_e": -1.8}, "levels": {"r²SCAN": {"highest_filled": {"eV": -0.17, "share_near_the_defect": 0.06}, "lowest_empty": {"eV": 0.41, "share_near_the_defect": 0.51}}}, "top_over_the_lowest_form_eV": {"r²SCAN": 0.67}}, {"hop": 2, "between_forms": ["B", "A"], "atoms_that_move_A": [["Si", 1.29], ["B", 1.13], ["Si", 0.89]], "B_at_the_top": {"neighbours_A": {"Si": [1.86, 1.93]}, "next_atom_beyond_those_A": 2.82, "Voronoi_volume_A3": 20.2, "Bader_charge_e": -1.34}, "levels": {"r²SCAN": {"highest_filled": {"eV": -0.17, "share_near_the_defect": 0.06}, "lowest_empty": {"eV": 0.83, "share_near_the_defect": 0.32}}, "HSE06": {"highest_filled": {"eV": -0.17, "share_near_the_defect": 0.06}, "lowest_empty": {"eV": 1.2, "share_near_the_defect": 0.3}}}, "top_over_its_two_ends_eV": {"r²SCAN": [0.09, 0.74]}, "top_over_the_lowest_form_eV": {"r²SCAN": 0.74}}], "lowest_route_in_any_direction": {"hops_in_a_repeat": 8, "repeat_A": 3.85, "highest_hop": 2, "migration_barrier_eV": {"r²SCAN": 0.74, "HSE06": 0.76, "DD-PBE0": 0.82, "PBEsol": 1.13}}}], "at_the_boundary": [{"defect": "B as an interstitial, or on a site beside an interstitial Si atom", "searched": {"PET-MAD": {"starts": 328, "forms": 171, "paths": 217}, "r²SCAN": {"forms": 50, "paths": 33, "further_tops_looked_at": 113}}, "forms": [{"form": "A", "B": {"height_A": 1.94, "neighbours_A": {"Si": [1.93, 2.01, 2.03, 2.06]}, "next_atom_beyond_those_A": 3.56, "Voronoi_volume_A3": 13.7, "from_the_nearest_Si_site_A": 0.68}, "Si_atom_farthest_off_a_site": {"height_A": 0.35, "neighbours_A": {"B": [1.93], "Si": [2.29, 2.35]}, "next_atom_beyond_those_A": 2.84, "Voronoi_volume_A3": 21.0, "from_the_nearest_Si_site_A": 1.33}, "B_to_that_A": 1.93, "host_atoms_well_off_their_sites": 2, "levels": {"r²SCAN": {"highest_filled": {"eV": -0.23, "share_near_the_defect": 0.01}, "lowest_empty": {"eV": 0.16, "share_near_the_defect": 0.05}}, "HSE06": {"highest_filled": {"eV": -0.22, "share_near_the_defect": 0.01}, "lowest_empty": {"eV": 0.48, "share_near_the_defect": 0.05}}}, "over_the_lowest_form_eV": {"r²SCAN": 0.0}}, {"form": "B", "B": {"height_A": 0.61, "neighbours_A": {"Si": [1.99, 2.02, 2.13, 2.13]}, "next_atom_beyond_those_A": 3.48, "Voronoi_volume_A3": 14.7, "from_the_nearest_Si_site_A": 0.91}, "Si_atom_farthest_off_a_site": {"height_A": 0.18, "neighbours_A": {"B": [1.99], "Si": [2.27, 2.31]}, "next_atom_beyond_those_A": 2.95, "Voronoi_volume_A3": 20.6, "from_the_nearest_Si_site_A": 1.74}, "B_to_that_A": 1.99, "host_atoms_well_off_their_sites": 1, "levels": {"r²SCAN": {"highest_filled": {"eV": -0.22, "share_near_the_defect": 0.01}, "lowest_empty": {"eV": 0.22, "share_near_the_defect": 0.1}}}, "over_the_lowest_form_eV": {"r²SCAN": 0.58}}, {"form": "C", "B": {"height_A": 2.4, "neighbours_A": {"Si": [1.91, 1.95, 1.99, 2.18]}, "next_atom_beyond_those_A": 3.13, "Voronoi_volume_A3": 14.3, "from_the_nearest_Si_site_A": 0.89}, "Si_atom_farthest_off_a_site": {"height_A": 2.71, "neighbours_A": {"B": [1.91]}, "next_atom_beyond_those_A": 2.34, "Voronoi_volume_A3": 18.3, "from_the_nearest_Si_site_A": 1.31}, "B_to_that_A": 1.91, "host_atoms_well_off_their_sites": 2, "levels": {"r²SCAN": {"highest_filled": {"eV": -0.23, "share_near_the_defect": 0.0}, "lowest_empty": {"eV": 0.35, "share_near_the_defect": 0.49}}}, "over_the_lowest_form_eV": {"r²SCAN": 1.0}}], "main_hops": [{"hop": 1, "between_forms": ["one that isn't listed", "A"], "atoms_that_move_A": [["B", 2.14], ["Si", 1.07]], "B_at_the_top": {"height_A": 1.84, "neighbours_A": {"Si": [1.88, 2.04, 2.08]}, "next_atom_beyond_those_A": 2.57, "Voronoi_volume_A3": 14.4}, "levels": {"r²SCAN": {"highest_filled": {"eV": -0.23, "share_near_the_defect": 0.01}, "lowest_empty": {"eV": 0.22, "share_near_the_defect": 0.37}}, "HSE06": {"highest_filled": {"eV": -0.21, "share_near_the_defect": 0.01}, "lowest_empty": {"eV": 0.54, "share_near_the_defect": 0.38}}}, "top_over_the_lowest_form_eV": {"r²SCAN": 2.03}}, {"hop": 2, "between_forms": ["C", "B"], "atoms_that_move_A": [["Si", 1.96], ["B", 1.85], ["Si", 1.26]], "B_at_the_top": {"height_A": 1.27, "neighbours_A": {"Si": [1.99, 2.01, 2.19, 2.24]}, "next_atom_beyond_those_A": 3.22, "Voronoi_volume_A3": 15.5}, "levels": {"r²SCAN": {"highest_filled": {"eV": -0.22, "share_near_the_defect": 0.02}, "lowest_empty": {"eV": 0.04, "share_near_the_defect": 0.53}}, "HSE06": {"highest_filled": {"eV": -0.21, "share_near_the_defect": 0.01}, "lowest_empty": {"eV": 0.3, "share_near_the_defect": 0.57}}}, "top_over_its_two_ends_eV": {"r²SCAN": [1.06, 1.48]}, "top_over_the_lowest_form_eV": {"r²SCAN": 2.07}}], "lowest_route_along_[-111]": {"hops_in_a_repeat": 12, "repeat_A": {"[-111]": 6.29, "[1-45]": 5.88}, "highest_hop": 2, "migration_barrier_eV": {"r²SCAN": 2.07, "HSE06": 2.15, "DD-PBE0": 1.99, "PBEsol": 1.79}}, "lowest_route_along_[1-45]": {"hops_in_a_repeat": 12, "repeat_A": {"[-111]": 6.29, "[1-45]": 5.88}, "highest_hop": 2, "migration_barrier_eV": {"r²SCAN": 2.07, "HSE06": 2.15, "DD-PBE0": 1.99, "PBEsol": 1.79}}}], "result": {"in the perfect crystal": {"migration_barrier_eV": {"r²SCAN": 0.74, "HSE06": 0.76, "DD-PBE0": 0.82, "PBEsol": 1.13}}, "along [-111]": {"migration_barrier_eV": {"r²SCAN": 2.07, "HSE06": 2.15, "DD-PBE0": 1.99, "PBEsol": 1.79}}, "along [1-45]": {"migration_barrier_eV": {"r²SCAN": 2.07, "HSE06": 2.15, "DD-PBE0": 1.99, "PBEsol": 1.79}}, "easiest_direction_less_the_perfect_crystal_eV": {"r²SCAN": 1.33, "HSE06": 1.39, "DD-PBE0": 1.17, "PBEsol": 0.66}, "agreement": "The methods agree on the sign. In r²SCAN, HSE06, DD-PBE0 and PBEsol the migration barrier is higher along the boundary. They span 0.73 eV, or 53% of the largest. A charged cell gives no segregation energy, so this doesn't say whether the boundary carries more or less than the crystal. A barrier can be higher only because the defect is bound.", "log10_rates": {"about": "The common logarithm of (kT/h) exp(−E/kT), per second, with that migration barrier as E. The prefactor is assumed, and entropies and correlation are left out, so it may be off by a few powers of ten. It's for a defect that is already there.", "at_400_C": {"easiest direction": {"r²SCAN": -2.4, "HSE06": -2.9, "DD-PBE0": -1.8, "PBEsol": -0.3, "spread": 2.6}, "perfect crystal": {"r²SCAN": 7.6, "HSE06": 7.5, "DD-PBE0": 7.0, "PBEsol": 4.7, "spread": 2.9}}, "at_1000_C": {"easiest direction": {"r²SCAN": 5.2, "HSE06": 4.9, "DD-PBE0": 5.5, "PBEsol": 6.3, "spread": 1.4}, "perfect crystal": {"r²SCAN": 10.5, "HSE06": 10.4, "DD-PBE0": 10.2, "PBEsol": 9.0, "spread": 1.5}}}}, "structures": {"of": "B as an interstitial, or on a site beside an interstitial Si atom, at the boundary, relaxed in r²SCAN", "cell_A": [[12.5729, -5.8805, 0.0], [3.1432, 11.7609, 0.0], [0.0, 0.0, 30.6674]], "boundary_at_z_A": 15.33, "symbols": "Si Si Si Si Si Si Si Si Si Si Si Si Si Si Si Si Si Si Si Si Si Si Si Si Si Si Si Si Si Si Si Si Si Si Si Si Si Si Si Si Si Si Si Si Si Si Si Si Si Si Si Si Si Si Si Si Si Si Si Si Si Si Si Si Si Si Si Si Si Si Si Si Si Si Si Si Si Si Si Si Si Si Si Si Si Si Si Si Si Si Si Si Si Si Si Si Si Si Si Si Si Si Si Si Si Si Si Si Si Si Si Si Si Si Si Si Si Si Si Si Si Si Si Si Si Si Si Si Si Si Si Si Si Si Si Si Si Si Si Si Si Si Si Si Si Si Si Si Si Si Si Si Si Si Si Si Si Si Si Si Si Si Si Si Si Si Si Si Si Si Si Si Si Si Si Si Si Si Si Si Si Si Si Si Si Si Si Si Si Si Si Si Si Si Si Si Si Si Si Si Si Si Si Si Si Si Si Si Si Si Si Si Si Si Si Si Si Si Si Si Si Si Si Si Si Si Si Si Si Si Si Si Si Si Si Si Si Si Si Si Si Si Si Si Si Si Si Si Si Si Si Si B", "lowest_form_A": [[3.54, 4.11, 0.16], [2.74, 6.13, 0.96], [0.42, 6.31, 1.09], [0.44, 2.55, 1.24], [-0.37, 8.4, 1.69], [2.58, 3.0, 29.02], [0.3, 2.9, 29.39], [0.38, 6.83, 29.52], [2.65, 7.54, 29.79], [2.7, 9.84, 30.5], [12.96, 4.11, 0.16], [12.17, 6.13, 0.96], [9.85, 6.31, 1.09], [9.87, 2.55, 1.24], [9.06, 8.4, 1.69], [12.01, 3.0, 29.02], [9.72, 2.9, 29.39], [9.81, 6.83, 29.52], [12.08, 7.54, 29.79], [12.13, 9.84, 30.5], [9.82, 9.99, 0.16], [9.02, 12.01, 0.96], [6.7, 12.19, 1.09], [6.73, 8.43, 1.24], [5.92, 14.28, 1.69], [8.86, 8.88, 29.02], [6.58, 8.78, 29.39], [6.67, 12.71, 29.52], [8.94, 13.42, 29.79], [8.99, 15.72, 30.5], [3.51, 10.38, 2.03], [-0.45, 4.5, 2.21], [-0.32, 0.8, 2.72], [3.64, 6.7, 2.98], [2.76, 8.79, 3.6], [0.41, 8.83, 3.81], [0.41, 4.99, 4.36], [2.78, 5.04, 4.42], [0.44, 1.22, 4.96], [-0.37, 7.08, 5.14], [3.57, 9.23, 5.76], [-0.35, 3.3, 5.79], [2.78, 11.32, 6.46], [3.57, 5.45, 6.58], [2.77, 7.56, 7.22], [0.42, 7.51, 7.31], [0.43, 3.72, 7.98], [2.78, 3.73, 7.98], [-2.72, 5.83, 8.7], [-0.37, 5.8, 8.73], [-0.36, 2.04, 9.42], [3.55, 7.97, 9.38], [3.57, 4.15, 10.14], [2.75, 10.07, 10.1], [2.78, 6.26, 10.78], [0.42, 6.21, 10.91], [-0.33, 8.33, 11.59], [0.41, 2.4, 11.61], [-0.4, 4.49, 12.34], [3.48, 10.34, 12.31], [3.52, 6.89, 12.9], [-0.34, 0.76, 13.15], [0.78, 8.75, 13.61], [3.64, 9.39, 14.98], [2.76, 5.04, 14.14], [0.51, 4.2, 14.46], [0.46, 1.87, 15.16], [-0.25, 7.67, 15.44], [0.42, 5.62, 16.29], [2.74, 5.49, 16.4], [2.67, 9.36, 17.05], [3.52, 3.38, 17.01], [-0.33, 1.4, 17.41], [3.59, 7.24, 17.64], [3.54, 11.09, 18.34], [-0.49, 5.08, 18.33], [0.4, 3.0, 18.97], [2.75, 2.96, 19.14], [2.72, 6.76, 19.78], [0.35, 6.72, 19.8], [2.73, 10.59, 20.5], [3.53, 4.67, 20.52], [-0.41, 2.55, 21.14], [3.51, 8.47, 21.19], [0.38, 0.49, 21.96], [-0.42, 6.31, 21.96], [0.38, 4.2, 22.63], [2.73, 4.24, 22.69], [2.72, 8.03, 23.36], [0.37, 8.01, 23.38], [5.87, 5.93, 24.08], [3.51, 5.95, 24.11], [3.52, 9.72, 24.79], [-0.41, 3.77, 24.8], [-0.41, 7.57, 25.55], [0.38, 1.71, 25.64], [0.35, 5.43, 26.25], [2.71, 5.52, 26.28], [3.52, 3.42, 26.93], [2.74, 9.3, 26.96], [3.56, 7.22, 27.69], [-0.41, 1.27, 27.84], [-0.44, 4.96, 28.42], [3.48, 10.91, 28.52], [12.94, 10.38, 2.04], [8.98, 4.5, 2.2], [9.11, 0.8, 2.73], [13.08, 6.7, 2.99], [12.19, 8.79, 3.61], [9.84, 8.82, 3.81], [9.84, 4.99, 4.36], [12.21, 5.05, 4.43], [9.86, 1.22, 4.99], [9.06, 7.08, 5.15], [13.0, 9.22, 5.78], [9.07, 3.3, 5.79], [12.21, 11.32, 6.5], [13.0, 5.46, 6.59], [12.21, 7.57, 7.26], [9.85, 7.52, 7.32], [9.85, 3.72, 7.97], [12.2, 3.76, 8.0], [6.71, 5.83, 8.72], [9.07, 5.81, 8.74], [9.07, 2.04, 9.41], [13.0, 7.99, 9.43], [12.98, 4.18, 10.17], [12.2, 10.07, 10.23], [12.24, 6.33, 10.89], [9.88, 6.23, 10.92], [9.05, 8.34, 11.53], [9.88, 2.48, 11.57], [9.04, 4.55, 12.34], [12.98, 10.48, 12.47], [13.0, 6.8, 13.08], [9.2, 0.88, 13.16], [9.87, 8.77, 13.65], [12.22, 8.88, 14.06], [12.29, 4.88, 14.16], [10.01, 4.22, 14.43], [9.99, 1.92, 15.16], [8.96, 7.68, 15.5], [9.84, 5.64, 16.24], [12.18, 5.47, 16.4], [12.14, 9.2, 16.58], [12.89, 3.37, 17.07], [9.09, 1.37, 17.35], [13.05, 7.26, 17.55], [12.9, 10.96, 18.07], [8.96, 5.07, 18.3], [9.79, 2.96, 18.96], [12.13, 2.94, 19.18], [12.18, 6.78, 19.72], [9.81, 6.7, 19.78], [12.15, 10.55, 20.34], [12.95, 4.69, 20.51], [9.01, 2.54, 21.14], [12.94, 8.47, 21.15], [9.8, 0.45, 21.86], [9.02, 6.3, 21.94], [9.81, 4.2, 22.62], [12.16, 4.25, 22.68], [12.16, 8.04, 23.34], [9.8, 8.0, 23.36], [15.3, 5.95, 24.14], [12.94, 5.96, 24.11], [12.95, 9.72, 24.78], [9.02, 3.76, 24.79], [9.02, 7.56, 25.54], [9.81, 1.69, 25.6], [9.78, 5.43, 26.25], [12.13, 5.53, 26.28], [12.94, 3.43, 26.93], [12.17, 9.31, 26.95], [12.99, 7.23, 27.69], [9.03, 1.27, 27.82], [8.98, 4.96, 28.42], [12.92, 10.91, 28.51], [9.79, 16.26, 2.04], [5.84, 10.38, 2.2], [5.97, 6.68, 2.73], [9.93, 12.58, 2.99], [9.04, 14.67, 3.61], [6.7, 14.7, 3.81], [6.7, 10.86, 4.36], [9.07, 10.93, 4.43], [6.72, 7.1, 4.99], [5.92, 12.94, 5.14], [9.86, 15.11, 5.78], [5.93, 9.18, 5.8], [9.07, 17.2, 6.5], [9.85, 11.34, 6.59], [9.06, 13.45, 7.26], [6.71, 13.37, 7.32], [6.71, 9.6, 7.99], [9.07, 9.64, 8.01], [3.58, 11.73, 8.65], [5.94, 11.68, 8.77], [5.91, 7.92, 9.42], [9.86, 13.88, 9.43], [9.86, 10.08, 10.18], [9.06, 15.94, 10.24], [9.09, 12.21, 10.89], [6.72, 12.1, 10.98], [5.93, 14.22, 11.58], [6.69, 8.32, 11.6], [5.86, 10.37, 12.38], [9.84, 16.39, 12.46], [9.96, 12.82, 13.01], [5.88, 6.73, 13.14], [6.86, 14.72, 13.67], [9.14, 14.8, 14.06], [9.48, 10.97, 14.21], [5.92, 9.9, 14.71], [6.62, 7.68, 15.22], [5.92, 13.55, 15.46], [6.69, 11.48, 16.22], [9.03, 11.3, 16.41], [9.0, 15.11, 16.58], [9.81, 9.21, 17.04], [5.91, 7.21, 17.45], [9.87, 13.14, 17.52], [9.77, 16.81, 18.12], [5.88, 10.98, 18.35], [6.68, 8.85, 18.97], [9.03, 8.82, 19.16], [9.06, 12.66, 19.72], [6.69, 12.62, 19.81], [9.01, 16.41, 20.37], [9.82, 10.56, 20.5], [5.87, 8.42, 21.14], [9.8, 14.34, 21.17], [6.66, 6.33, 21.87], [5.88, 12.19, 21.96], [6.67, 10.08, 22.63], [9.02, 10.13, 22.67], [9.01, 13.91, 23.35], [6.66, 13.88, 23.39], [12.16, 11.81, 24.08], [9.8, 11.82, 24.11], [9.81, 15.6, 24.78], [5.88, 9.64, 24.79], [5.88, 13.44, 25.56], [6.67, 7.57, 25.6], [6.64, 11.3, 26.25], [8.99, 11.4, 26.28], [9.8, 9.3, 26.93], [9.03, 15.19, 26.95], [9.85, 13.1, 27.69], [5.88, 7.15, 27.82], [5.84, 10.84, 28.43], [9.77, 16.79, 28.52], [2.79, 8.72, 13.39]], "top_of_the_easiest_route_A": [[3.54, 4.11, 0.16], [2.74, 6.13, 0.96], [0.42, 6.31, 1.09], [0.44, 2.55, 1.24], [-0.37, 8.4, 1.69], [2.58, 3.0, 29.02], [0.3, 2.9, 29.39], [0.38, 6.83, 29.52], [2.65, 7.54, 29.79], [2.7, 9.84, 30.5], [12.96, 4.11, 0.16], [12.17, 6.13, 0.96], [9.85, 6.31, 1.09], [9.87, 2.55, 1.24], [9.06, 8.4, 1.69], [12.01, 3.0, 29.02], [9.72, 2.9, 29.39], [9.81, 6.83, 29.52], [12.08, 7.54, 29.79], [12.13, 9.84, 30.5], [9.82, 9.99, 0.16], [9.02, 12.01, 0.96], [6.7, 12.19, 1.09], [6.73, 8.43, 1.24], [5.92, 14.28, 1.69], [8.86, 8.88, 29.02], [6.58, 8.78, 29.39], [6.67, 12.71, 29.52], [8.94, 13.42, 29.79], [8.99, 15.72, 30.5], [3.52, 10.39, 2.03], [-0.44, 4.5, 2.21], [-0.3, 0.81, 2.74], [3.66, 6.71, 2.98], [2.79, 8.82, 3.62], [0.44, 8.84, 3.8], [0.44, 4.99, 4.36], [2.8, 5.06, 4.43], [0.46, 1.23, 5.0], [-0.34, 7.08, 5.13], [3.63, 9.27, 5.78], [-0.32, 3.31, 5.81], [2.82, 11.36, 6.54], [3.6, 5.48, 6.58], [2.83, 7.6, 7.23], [0.48, 7.51, 7.29], [0.47, 3.74, 8.0], [2.82, 3.78, 8.01], [-2.64, 5.87, 8.68], [-0.28, 5.83, 8.75], [-0.3, 2.12, 9.52], [3.65, 8.05, 9.38], [3.6, 4.22, 10.18], [2.81, 10.09, 10.22], [2.91, 6.42, 10.84], [0.55, 6.28, 10.92], [-0.34, 8.35, 11.56], [0.53, 2.52, 11.72], [0.57, 4.73, 12.73], [3.58, 10.49, 12.46], [3.73, 6.89, 13.02], [-0.34, 0.84, 13.16], [0.56, 8.76, 13.67], [2.85, 8.87, 14.04], [2.68, 5.02, 13.86], [-1.82, 3.37, 15.24], [0.05, 1.74, 15.34], [-0.5, 7.65, 15.43], [0.03, 5.45, 15.96], [2.39, 5.34, 16.13], [2.64, 9.18, 16.55], [3.37, 3.38, 16.94], [-0.46, 1.16, 17.56], [3.38, 7.12, 17.38], [3.42, 10.8, 18.17], [-0.57, 5.03, 18.21], [0.3, 2.94, 18.94], [2.64, 2.94, 19.1], [2.67, 6.72, 19.63], [0.32, 6.67, 19.71], [2.65, 10.46, 20.4], [3.45, 4.65, 20.47], [-0.49, 2.52, 21.12], [3.46, 8.38, 21.12], [0.31, 0.42, 21.85], [-0.47, 6.26, 21.9], [0.32, 4.16, 22.61], [2.68, 4.22, 22.65], [2.68, 7.98, 23.32], [0.32, 7.95, 23.35], [5.82, 5.91, 24.07], [3.46, 5.91, 24.1], [3.47, 9.69, 24.75], [-0.45, 3.74, 24.78], [-0.44, 7.53, 25.54], [0.35, 1.67, 25.59], [0.32, 5.4, 26.25], [2.68, 5.51, 26.28], [3.49, 3.41, 26.92], [2.72, 9.29, 26.93], [3.54, 7.22, 27.68], [-0.42, 1.26, 27.82], [-0.46, 4.95, 28.43], [3.47, 10.9, 28.5], [12.95, 10.39, 2.03], [8.99, 4.5, 2.22], [9.12, 0.8, 2.72], [13.09, 6.71, 2.98], [12.21, 8.8, 3.61], [9.86, 8.84, 3.8], [9.87, 5.0, 4.37], [12.24, 5.07, 4.44], [9.9, 1.24, 4.97], [9.1, 7.1, 5.16], [13.04, 9.24, 5.77], [9.1, 3.31, 5.79], [12.26, 11.34, 6.49], [13.04, 5.49, 6.6], [12.26, 7.61, 7.27], [9.9, 7.54, 7.33], [9.89, 3.74, 7.97], [12.25, 3.74, 7.96], [6.74, 5.84, 8.69], [9.1, 5.83, 8.72], [9.1, 2.06, 9.42], [13.06, 8.04, 9.45], [13.03, 4.14, 10.11], [12.43, 10.17, 10.3], [12.23, 6.26, 10.72], [9.88, 6.23, 10.9], [9.14, 8.36, 11.56], [9.86, 2.45, 11.6], [9.02, 4.53, 12.33], [13.12, 10.58, 12.66], [13.05, 6.63, 12.84], [9.04, 0.91, 13.22], [9.98, 8.73, 13.71], [12.27, 8.65, 13.62], [12.18, 4.94, 14.17], [9.89, 4.26, 14.46], [9.78, 1.98, 15.2], [9.04, 7.67, 15.54], [9.79, 5.63, 16.3], [12.11, 5.46, 16.42], [12.24, 9.28, 17.0], [12.88, 3.34, 17.0], [8.97, 1.4, 17.41], [12.95, 7.16, 17.73], [12.84, 11.07, 18.35], [8.86, 5.06, 18.32], [9.74, 2.97, 18.97], [12.1, 2.91, 19.12], [12.06, 6.69, 19.83], [9.7, 6.69, 19.8], [12.05, 10.56, 20.5], [12.89, 4.61, 20.53], [8.94, 2.53, 21.14], [12.86, 8.44, 21.19], [9.74, 0.46, 21.94], [8.94, 6.28, 21.96], [9.74, 4.18, 22.63], [12.1, 4.19, 22.7], [12.1, 8.01, 23.36], [9.74, 7.99, 23.37], [15.26, 5.91, 24.07], [12.89, 5.92, 24.1], [12.9, 9.7, 24.79], [8.97, 3.75, 24.8], [8.98, 7.56, 25.55], [9.78, 1.69, 25.62], [9.75, 5.42, 26.25], [12.11, 5.51, 26.28], [12.92, 3.4, 26.91], [12.14, 9.29, 26.95], [12.97, 7.21, 27.68], [9.01, 1.27, 27.84], [8.97, 4.96, 28.43], [12.9, 10.9, 28.51], [9.8, 16.27, 2.04], [5.85, 10.38, 2.21], [5.98, 6.68, 2.73], [9.95, 12.58, 2.98], [9.06, 14.68, 3.61], [6.72, 14.71, 3.8], [6.73, 10.89, 4.36], [9.1, 10.94, 4.44], [6.76, 7.11, 4.99], [5.94, 12.97, 5.15], [9.89, 15.12, 5.77], [5.99, 9.2, 5.8], [9.1, 17.21, 6.49], [9.91, 11.36, 6.6], [9.1, 13.46, 7.26], [6.75, 13.42, 7.31], [6.82, 9.63, 7.98], [9.19, 9.67, 8.06], [3.61, 11.77, 8.76], [5.97, 11.7, 8.72], [6.0, 7.95, 9.39], [9.89, 13.89, 9.43], [10.03, 10.11, 10.26], [9.09, 15.96, 10.23], [9.14, 12.22, 10.88], [6.79, 12.08, 10.89], [6.01, 14.18, 11.52], [6.78, 8.35, 11.55], [5.91, 10.4, 12.31], [9.83, 16.36, 12.47], [9.82, 12.7, 13.08], [6.06, 6.77, 13.13], [6.74, 14.65, 13.66], [9.04, 14.75, 14.07], [9.06, 10.81, 14.18], [6.78, 10.1, 14.44], [6.73, 7.8, 15.17], [5.62, 13.62, 15.45], [6.53, 11.56, 16.21], [8.9, 11.38, 16.4], [8.88, 15.1, 16.56], [9.8, 9.3, 17.01], [5.77, 7.2, 17.3], [9.78, 13.16, 17.55], [9.66, 16.83, 18.05], [5.74, 10.91, 18.29], [6.59, 8.8, 18.89], [8.97, 8.8, 19.11], [8.94, 12.65, 19.71], [6.57, 12.58, 19.74], [8.93, 16.41, 20.32], [9.7, 10.55, 20.5], [5.82, 8.4, 21.09], [9.73, 14.33, 21.14], [6.59, 6.3, 21.85], [5.81, 12.17, 21.91], [6.6, 10.06, 22.59], [8.95, 10.11, 22.68], [8.96, 13.9, 23.33], [6.6, 13.86, 23.35], [12.11, 11.81, 24.13], [9.75, 11.82, 24.09], [9.76, 15.58, 24.77], [5.83, 9.63, 24.77], [5.84, 13.43, 25.53], [6.63, 7.56, 25.58], [6.6, 11.29, 26.23], [8.96, 11.4, 26.27], [9.77, 9.3, 26.92], [9.0, 15.18, 26.94], [9.82, 13.1, 27.68], [5.86, 7.15, 27.82], [5.83, 10.84, 28.42], [9.76, 16.78, 28.51], [-0.91, 4.72, 14.06]]}, "notes_on_the_results": {"doubts": ["For B as an interstitial, or on a site beside an interstitial Si atom, at the boundary: in r²SCAN, HSE06, DD-PBE0 and PBEsol, its lowest form has an electron or hole that is spread over the host, so the defect's own charge there isn't the cell's, and its energy depends on the cell's size."]}, "run_times": ["search for forms and paths on the learned potential PET-MAD, 2 runs (253 atoms): 51 to 8,667 s each on 16 vCPUs (AMD EPYC 9755).", "r²SCAN relaxations of forms, paths and saddles in the DFT code, 86 runs (253 atoms): 9 to 271 s each on one H100.", "search for forms and paths on the learned potential PET-MAD, 40 runs (217 to 253 atoms): 4 to 6,831 s each on 8 vCPUs (AMD EPYC, AMD EPYC 9755, Intel Xeon).", "r²SCAN single point, with a search for lower electronic states, in the DFT code, 11 runs (216 to 253 atoms): 214 to 1,084 s each on 8 vCPUs (AMD EPYC, AMD EPYC 9755).", "HSE06 stresses of the perfect crystal, for its lattice, in the DFT code (2 atoms): 7 s on 16 vCPUs (AMD EPYC).", "HSE06 single point, with a search for lower electronic states, in the DFT code, 6 runs (216 to 253 atoms): 24 to 34 s each on one H100.", "r²SCAN electronic permittivity of the perfect crystal (2 atoms): 3 s on 16 vCPUs (AMD EPYC).", "DD-PBE0 stresses of the perfect crystal, for its lattice, in the DFT code (2 atoms): 12 s on 16 vCPUs (AMD EPYC).", "DD-PBE0 single point, with a search for lower electronic states, in the DFT code, 6 runs (217 to 253 atoms): 27 to 38 s each on one H100.", "PBEsol stresses of the perfect crystal, for its lattice, in the DFT code (2 atoms): 3 s on 16 vCPUs (AMD EPYC).", "PBEsol single point, with a search for lower electronic states, in the DFT code, in which at least one calculation stopped for want of memory: 611 s on 8 vCPUs (AMD EPYC 9755).", "PBEsol single point, with a search for lower electronic states, in the DFT code (253 atoms): 13 s on one H100.", "PBEsol single point, with a search for lower electronic states, in the DFT code, 6 runs (216 to 253 atoms): 182 to 524 s each on 8 vCPUs (AMD EPYC, AMD EPYC 9755).", "HSE06 single point, with a search for lower electronic states, in the DFT code (252 atoms): 27 s on one H200.", "r²SCAN band edges of the perfect crystal (2 atoms): 3 s on 16 vCPUs (AMD EPYC).", "HSE06 band edges of the perfect crystal (2 atoms): 5 s on 16 vCPUs (AMD EPYC).", "DD-PBE0 band edges of the perfect crystal (2 atoms): 5 s on 16 vCPUs (AMD EPYC).", "PBEsol band edges of the perfect crystal (2 atoms): 3 s on 16 vCPUs (AMD EPYC).", "r²SCAN relaxations of forms, paths and saddles in the DFT code, 28 runs (217 atoms): 91 to 1,966 s each on 8 vCPUs (AMD EPYC, AMD EPYC 9755, Intel Xeon).", "DD-PBE0 single point, with a search for lower electronic states, in the DFT code (216 atoms): 28 s on one H200."]}